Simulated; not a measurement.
{"formula": "SrVN2", "space_group": "P2_1/c", "property": "spin–orbit splittings at the band edges", "method": {"name": "r²SCAN with spin–orbit coupling", "program": "dft", "known_error": "In our tests on 11 semiconductors with no atom heavier than tellurium, r²SCAN's split-off energies were typically 5% under the measured ones (in Carrier and Wei, arXiv:cond-mat/0403409), while its gaps are usually too narrow, and its spin splittings have had only one test against measurement (Sakano et al., arXiv:1205.3005)."}, "notes": ["The bands, and so the gap, were made self-consistent with spin–orbit coupling, with no atom moved.", "The crystal has an inversion, which with time reversal keeps every level twofold, so no band's spins are split.", "Coordinates of k are in the reciprocal axes of the conventional cell."], "caution": "The crystal's structure or ground state is in some doubt; see the notes after the results.", "values": {"r²SCAN_gap_without_the_coupling_eV": 0.46, "r²SCAN_gap_with_the_coupling_eV": 0.46, "valence_top_at": "near k = (0, 0.17, 0)", "conduction_bottom_at": "Γ", "valence_spin_splitting_meV": 0, "valence_spin_splitting_coefficient_α_eV_Å": 0, "conduction_spin_splitting_meV": 0, "conduction_spin_splitting_coefficient_α_eV_Å": 0}, "structure": {"cell": {"a": 6.267, "b": 7.343, "c": 5.673, "beta": 113.61}, "sites": [["Sr", "4e", 0.1549, 0.0741, 0.3164], ["V", "4e", 0.38, 0.6438, 0.4295], ["N", "4e", 0.239, 0.7305, 0.1027], ["N", "4e", 0.2898, 0.0972, 0.9217]], "relaxed_in": "r²SCAN", "starting_structure": "a calculated one from the Alexandria database"}, "ground_state": {"method": "r²SCAN", "program": "dft", "energy_above_hull_meV_per_atom": 77, "magnetic_order": "none"}, "notes_on_the_results": {"notes": ["Without the coupling, neither edge is a threefold level that lies clear of the other bands, so no split-off energy is given.", "The remaining notes are on the crystal's structure and ground state.", "In r²SCAN, a gap as narrow as this crystal's is often half the real one, or less."]}, "run_times": {"this_property": ["r²SCAN+SOC single point with band energies (16 atoms, 72 k-points, with a search for the band edges over many further k-points): 15 s on 16 vCPUs (AMD EPYC)."]}}